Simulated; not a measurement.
{"formula": "W4Ni2C", "space_group": "Fd-3m", "property": "phonon spectrum", "method": {"name": "harmonic phonons by finite displacements in r²SCAN", "program": "The DFT code for the forces and phonopy 4.13 for the interpolation, with our own scripts for the force constants and sums", "known_error": "In our tests on crystals that r²SCAN makes metals without moments, the entropy at 298 K was typically 2% from the measured one and at worst 13% too low (13 crystals), the highest optical frequency at Γ, without any longitudinal shift, typically 4% and at worst 14% (14), and the zone's boundary wasn't tested."}, "notes": ["The force constants are from frozen waves at 3 distinct wavevectors, on a superlattice that is at least 15 Å across.", "The electrons are smeared by 0.15 eV, which weakens any anomaly that comes from the Fermi surface.", "The sums over the modes are given whether or not the crystal survives to each temperature, and leave out anharmonicity, thermal expansion and the electrons' part.", "The k-points can move a metal's low modes far: in our tests a denser mesh raised one by half in one metal, and made a large imaginary one real in another.", "An instability that the Fermi surface causes between the calculated wavevectors could be missed, as could a weak one to a uniform strain.", "The Debye temperature is that of a Debye spectrum with the same mean frequency, and can lie far from the usual one, which rests on the sound waves.", "The dispersion's lines are in the reciprocal axes of the conventional cell, and run from Γ up to the wave that doubles the primitive cell. A point with * is interpolated, which is least sure for the lowest branches, and can make a real mode imaginary.", "The values leave out spin–orbit coupling."], "values": {"has_imaginary_modes": false, "highest_frequency_cm-1": 704, "optical_frequencies_at_gamma_cm-1": [93, 93, 93, 98, 98, 104, 113, 113, 113, 115, 115, 115, 122, 122, 122, 123, 123, 126, 126, 126, 127, 127, 128, 128, 128, 129, 129, 129, 132, 132, 132, 140, 150, 150, 150, 167, 167, 167, 170, 170, 170, 189, 199, 199, 199, 211, 211, 211, 212, 212, 212, 242, 242, 242, 243, 243, 243, 249, 256, 256, 257, 257, 262, 267, 267, 267, 289, 289, 289, 634, 634, 634, 642, 642, 642, 683, 693, 693, 693, 704, 704], "frequencies_at_zone_boundary_cm-1": {"L": [72, 72, 73, 73, 101, 102, 102, 104, 104, 105, 105, 108, 110, 112, 112, 113, 117, 117, 117, 117, 121, 123, 123, 124, 124, 125, 136, 136, 138, 142, 142, 144, 144, 144, 144, 147, 147, 149, 151, 161, 161, 165, 165, 165, 189, 192, 202, 202, 206, 210, 210, 212, 212, 212, 239, 241, 241, 243, 243, 246, 248, 248, 257, 257, 259, 259, 267, 267, 278, 289, 289, 291, 627, 635, 635, 657, 659, 659, 663, 663, 669, 689, 695, 695], "X": [74, 74, 79, 79, 98, 98, 101, 101, 102, 102, 110, 110, 110, 110, 113, 113, 117, 117, 121, 121, 122, 122, 130, 130, 135, 135, 136, 136, 136, 136, 137, 137, 138, 138, 148, 148, 154, 154, 161, 161, 164, 164, 168, 168, 173, 173, 205, 205, 207, 207, 211, 211, 212, 212, 241, 241, 242, 242, 245, 245, 247, 247, 258, 258, 259, 259, 268, 268, 286, 286, 288, 288, 637, 637, 657, 657, 661, 661, 664, 664, 671, 671, 694, 694]}, "dispersion_cm-1": {"(ζ, 0, 0)": {"ζ = 0": [0, 0, 0, 93, 93, 93, 98, 98, 104, 113, 113, 113, 115, 115, 115, 122, 122, 122, 123, 123, 126, 126, 126, 127, 127, 128, 128, 128, 129, 129, 129, 132, 132, 132, 140, 150, 150, 150, 167, 167, 167, 170, 170, 170, 189, 199, 199, 199, 211, 211, 211, 212, 212, 212, 242, 242, 242, 243, 243, 243, 249, 256, 256, 257, 257, 262, 267, 267, 267, 289, 289, 289, 634, 634, 634, 642, 642, 642, 683, 693, 693, 693, 704, 704], "ζ = 1/2*": [42, 42, 81, 96, 96, 97, 97, 99, 105, 105, 106, 107, 107, 111, 114, 115, 119, 121, 121, 123, 123, 124, 125, 126, 130, 130, 132, 132, 132, 134, 135, 138, 139, 139, 144, 149, 149, 150, 162, 163, 164, 164, 169, 169, 184, 192, 202, 202, 209, 210, 211, 211, 211, 211, 241, 241, 241, 242, 245, 245, 248, 252, 257, 257, 258, 258, 267, 267, 277, 289, 289, 289, 636, 636, 636, 645, 645, 646, 678, 685, 685, 688, 692, 699], "ζ = 1": [74, 74, 79, 79, 98, 98, 101, 101, 102, 102, 110, 110, 110, 110, 113, 113, 117, 117, 121, 121, 122, 122, 130, 130, 135, 135, 136, 136, 136, 136, 137, 137, 138, 138, 148, 148, 154, 154, 161, 161, 164, 164, 168, 168, 173, 173, 205, 205, 207, 207, 211, 211, 212, 212, 241, 241, 242, 242, 245, 245, 247, 247, 258, 258, 259, 259, 268, 268, 286, 286, 288, 288, 637, 637, 657, 657, 661, 661, 664, 664, 671, 671, 694, 694]}, "(ζ, ζ, 0)": {"ζ = 0": [0, 0, 0, 93, 93, 93, 98, 98, 104, 113, 113, 113, 115, 115, 115, 122, 122, 122, 123, 123, 126, 126, 126, 127, 127, 128, 128, 128, 129, 129, 129, 132, 132, 132, 140, 150, 150, 150, 167, 167, 167, 170, 170, 170, 189, 199, 199, 199, 211, 211, 211, 212, 212, 212, 242, 242, 242, 243, 243, 243, 249, 256, 256, 257, 257, 262, 267, 267, 267, 289, 289, 289, 634, 634, 634, 642, 642, 642, 683, 693, 693, 693, 704, 704], "ζ = 1/2*": [58, 62, 90, 93, 94, 95, 100, 102, 102, 104, 105, 108, 110, 110, 112, 113, 118, 118, 119, 121, 122, 123, 124, 125, 130, 131, 131, 132, 136, 137, 138, 141, 143, 144, 147, 148, 148, 150, 158, 160, 162, 163, 165, 168, 184, 190, 202, 203, 207, 210, 210, 212, 212, 212, 240, 241, 242, 243, 244, 245, 248, 248, 258, 258, 258, 259, 267, 268, 279, 288, 289, 290, 632, 639, 643, 643, 644, 662, 664, 679, 682, 686, 689, 695], "ζ = 1": [74, 74, 79, 79, 98, 98, 101, 101, 102, 102, 110, 110, 110, 110, 113, 113, 117, 117, 121, 121, 122, 122, 130, 130, 135, 135, 136, 136, 136, 136, 137, 137, 138, 138, 148, 148, 154, 154, 161, 161, 164, 164, 168, 168, 173, 173, 205, 205, 207, 207, 211, 211, 212, 212, 241, 241, 242, 242, 245, 245, 247, 247, 258, 258, 259, 259, 268, 268, 286, 286, 288, 288, 637, 637, 657, 657, 661, 661, 664, 664, 671, 671, 694, 694]}, "(ζ, ζ, ζ)": {"ζ = 0": [0, 0, 0, 93, 93, 93, 98, 98, 104, 113, 113, 113, 115, 115, 115, 122, 122, 122, 123, 123, 126, 126, 126, 127, 127, 128, 128, 128, 129, 129, 129, 132, 132, 132, 140, 150, 150, 150, 167, 167, 167, 170, 170, 170, 189, 199, 199, 199, 211, 211, 211, 212, 212, 212, 242, 242, 242, 243, 243, 243, 249, 256, 256, 257, 257, 262, 267, 267, 267, 289, 289, 289, 634, 634, 634, 642, 642, 642, 683, 693, 693, 693, 704, 704], "ζ = 1/4*": [38, 38, 69, 95, 95, 97, 97, 97, 105, 105, 107, 111, 111, 113, 118, 118, 118, 119, 119, 119, 121, 124, 124, 125, 125, 125, 131, 131, 136, 136, 136, 139, 139, 139, 142, 149, 149, 150, 163, 163, 163, 166, 168, 168, 187, 196, 200, 200, 210, 211, 211, 211, 212, 212, 240, 241, 241, 243, 243, 245, 248, 253, 257, 257, 258, 258, 267, 267, 275, 289, 289, 290, 631, 637, 637, 643, 643, 647, 679, 685, 685, 690, 698, 698], "ζ = 1/2": [72, 72, 73, 73, 101, 102, 102, 104, 104, 105, 105, 108, 110, 112, 112, 113, 117, 117, 117, 117, 121, 123, 123, 124, 124, 125, 136, 136, 138, 142, 142, 144, 144, 144, 144, 147, 147, 149, 151, 161, 161, 165, 165, 165, 189, 192, 202, 202, 206, 210, 210, 212, 212, 212, 239, 241, 241, 243, 243, 246, 248, 248, 257, 257, 259, 259, 267, 267, 278, 289, 289, 291, 627, 635, 635, 657, 659, 659, 663, 663, 669, 689, 695, 695]}}, "density_of_states": {"bin_width_cm-1": 40, "percent_of_modes": [0, 2, 20, 24, 8, 10, 17, 4, 0, 0, 0, 0, 0, 0, 0, 3, 7, 4]}, "mean_frequency_cm-1": 240, "mean_frequency_by_element_cm-1": {"W": 144, "Ni": 227, "C": 649}, "debye_temperature_of_the_mean_frequency_K": 460, "widest_gap_cm-1": 336, "branch_groups": [{"branches": 54, "range_cm-1": [0, 212], "kinetic_energy_percent": {"W": 83, "Ni": 16}}, {"branches": 18, "range_cm-1": [239, 291], "kinetic_energy_percent": {"Ni": 84, "W": 16}}, {"branches": 12, "range_cm-1": [627, 704], "kinetic_energy_percent": {"C": 97}}], "zero_point_energy_meV_per_atom": 44.6, "vibrational_free_energy_meV_per_atom": {"50 K": 44, "100 K": 41, "200 K": 26, "298 K": 1, "600 K": -116, "1000 K": -329}, "vibrational_entropy_J_per_K_mol_atoms": {"50 K": 2.2, "100 K": 8.8, "200 K": 20.3, "298 K": 28.6, "600 K": 44.7, "1000 K": 57.1}, "isochoric_heat_capacity_J_per_K_mol_atoms": {"50 K": 5.6, "100 K": 13.5, "200 K": 19.4, "298 K": 21.7, "600 K": 23.9, "1000 K": 24.6}, "isochoric_specific_heat_at_298_K_J_per_g_K": 0.176, "mean_on_site_force_constant_N_per_m": {"W": 266, "Ni": 187, "C": 304}, "rms_displacement_along_one_axis_at_298_K_Å": {"W": 0.053, "Ni": 0.061, "C": 0.06}, "rms_displacement_along_one_axis_at_0_K_Å": {"W": 0.027, "Ni": 0.037, "C": 0.049}}, "structure": {"origin_choice": 2, "cell": {"a": 11.246}, "sites": [["W", "16c", 0, 0, 0], ["W", "48f", 0.4339, 0.125, 0.125], ["Ni", "32e", 0.208, 0.208, 0.208], ["C", "16d", 0.5, 0.5, 0.5]], "relaxed_in": "r²SCAN", "starting_structure": "a calculated one from the Materials Project"}, "ground_state": {"method": "r²SCAN", "program": "dft", "energy_above_hull_meV_per_atom": 2, "magnetic_order": "none"}, "notes_on_the_results": {"notes": ["The zone's boundary is listed only where a wave doubles the cell. The softest mode there has 83% of its kinetic energy on W and 16% on Ni, and moves the atoms mostly across the wavevector. W moves furthest."]}, "run_times": {"this_property": ["r²SCAN single point, 26 runs: from 23 s (28 atoms, 8×8×8 k-mesh) to 12 min (56 atoms, 256 k-points) on 16 vCPUs, summing to 2.3 h.", "phonopy, phonon spectrum and thermal properties from given force constants (28 atoms): 2 s on 4 vCPUs (AMD EPYC).", "phonopy, phonon density of states from given force constants (28 atoms): 2 s on 4 vCPUs (AMD EPYC).", "phonopy, phonon dispersion from given force constants (28 atoms): 2 s on 4 vCPUs (AMD EPYC).", "Together these used 37 vCPU-hours."]}}